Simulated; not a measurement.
{"formula": "Li10N3Cl", "space_group": "P-6m2", "property": "band gap", "method": {"name": "HSE06, without phonons or spin–orbit coupling, but for the values that name the coupling", "program": "dft", "known_error": "In our tests on 150 semiconductors to which it gave 1 to 4 eV, HSE06 missed the measured gap by 0.3 eV on average, and was up to about 1 eV too narrow in ionic ones."}, "structure": {"cell": {"a": 7.325, "c": 3.815}, "sites": [["Li", "1a", 0, 0, 0], ["Li", "3j", 0.1678, 0.8322, 0], ["Li", "3j", 0.555, 0.445, 0], ["Li", "3k", 0.8417, 0.1583, 0.5], ["N", "3j", 0.8418, 0.1582, 0], ["Cl", "1d", "1/3", "2/3", 0.5]], "relaxed_in": "r²SCAN", "starting_structure": "a calculated one, made by putting other elements into a structure from the Materials Project or the Crystallography Open Database and relaxing it with the learned potential PET-OMat"}, "values": {"band_gap_eV": 2.5, "gap_type": "indirect", "valence_top_at": "H", "conduction_bottom_at": "Γ", "least_direct_gap_eV": 2.83, "least_direct_gap_at": "A", "band_gap_with_spin_orbit_eV": 2.5}, "ground_state": {"method": "r²SCAN", "program": "dft", "energy_above_hull_meV_per_atom": 17, "band_gap_eV": 1.94, "magnetic_order": "none"}, "notes_on_the_results": {"notes": ["Spin–orbit coupling doesn't change the gap in r²SCAN on this structure, and so is taken not to change HSE06's."]}, "run_times": {"this_property": ["HSE06 single point with band energies (14 atoms, 96 k-points, bands at 2 k-points): 19 s on 16 vCPUs (Intel Xeon).", "r²SCAN+SOC single point with band energies (14 atoms, 96 k-points, with a search for the band edges over many further k-points): 6 s on 16 vCPUs (AMD EPYC).", "Together these used 6.7 vCPU-minutes.", "Of these, the runs added for a study of the band edges with spin–orbit coupling (methods run: r²SCAN+SOC) used 96 vCPU-seconds.", "A calculation may also rest on runs that weren't added for it."]}}